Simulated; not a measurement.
{"property": "formation energy and charge levels of a defect in a 2D semiconductor or insulator", "host": "monolayer MoSe₂ (2H)", "formula": "MoSe2", "defect": "Ta on a site of Mo beside an adatom of H", "symbol": "Ta_Mo–H_ad", "series": ["Atoms on a site of Mo, beside an adatom of H, in monolayer MoSe₂, with what is put in changing", "Monolayers with Ta on the site of a cation beside H as an adatom, with the host changing"], "method": "Plane-wave PAW DFT in our DFT code, on a free-standing monolayer that repeats only in its plane, with no symmetry and no vibrations. r²SCAN+rVV10 made 114 rough relaxations in a cell of 48 sites at one k-point, from different sites, remade bonds, random moves and net spins, and from the lowest neutral shapes among 120 relaxations in the learned potential PET-MAD and in another. r²SCAN+rVV10 relaxed the lowest few at each charge in the main cell of 108 sites at Γ, and HSE06, which has no dispersion here, relaxed the lowest few of those, and each charge's shape at the next. r²SCAN+rVV10 also tried HSE06's lowest. rev-vdW-DF2 relaxed only r²SCAN+rVV10's lowest, or failing that HSE06's. Each of these three functionals has its own lattice, which is held. Forces were brought under 0.025 eV/Å. The charges from −2 to +2 were tried. The screened hybrid is a single point on HSE06's structure. It is r²SCAN with a share of exact exchange that follows the sheet's calculated screening, from 6% at short range to 100% at long range. Spin–orbit coupling is only in the values that name it, which are single points with any moment along the normal. Each listed charge's lowest state in the main cell was tested by our DFT code's search for lower electronic states. A charged cell is corrected to a lone defect by our own form of the dielectric-slab correction (after Komsa and others, Phys. Rev. X 4, 031044), with r²SCAN+rVV10's static polarisabilities and the far atoms' potentials.", "lab_check_and_known_error": "This kind missed its lab check for levels, sites and ionisation energies, and passed it for the type of doping. The levels were measured by tunnelling in Mo and W dichalcogenides on substrates, while these sheets are free, and are themselves uncertain by 0.1 to 0.35 eV. With spin–orbit shifts added, HSE06's one-electron levels missed 21 measured depths by 0.30 eV on average (14% of the gap, against a mark of 10%), mostly by being shallower, and ordered 87% of clearly different pairs rightly. Its charge transition levels missed 12 by 0.29 eV (15%), the screened hybrid's by 0.27 (14%), and both ordered only 55% rightly. HSE06 had the measured type of doping in 24 of 26 cases, and the site, shape or spin in 10 of 14, some of them measured on thicker crystals, and two hosts' ionisation energies missed by 3% on average. Before doubtful measurements were set aside those were 25 of 29, 10 of 15 and, for three hosts, 6%. No formation energy was checked against a measurement. In r²SCAN+rVV10, and mostly in Mo and W dichalcogenides, a cell about twice as large moved formation energies and levels by 0.02 eV on average (under 1% of the mean energy or gap), though a shallow carrier's can move by 0.2. In that functional VASP repeated 49 formation energies to 0.02 eV on average (0.7% of their mean size), and 99 levels to under 0.01 eV (0.3% of the gap). In 59 cases from across this kind, a search with three times the starts found an HSE06 state that was over 0.1 eV lower (4% of a typical gap) at 10 of 195 charges, by up to 0.85 eV, though at none in a Mo or W dichalcogenide.", "definitions": "A defect counts as named while its guests stay near their sites and no other atom leaves its own by most of a bond. Other defects of the same atoms, such as swaps, weren't searched in full. Charge transition levels are thermodynamic, between the lowest shapes and spins found at each charge, and include the weakly screened energy of charging a sheet in vacuum. Of the band gaps, only the screened hybrid's and G₀W₀'s have that energy too, so a level just beyond another method's edge (a negative depth) can be inside a free sheet's gap. The screened hybrid's depths can be a few tenths of an eV too large, as its gap is mostly wider than G₀W₀'s and lacks spin–orbit coupling. A substrate or a dielectric would narrow the gap, and make donors and acceptors shallower. A carrier spreads over the cell if its mean weight on the outer half of the atoms is over 60% of that on all. A charge that is only such a carrier isn't counted, and a method that doesn't hold a charge has no value for its levels. A defect that is positive at mid-gap acts as a donor, and one that is negative as an acceptor, while a neutral one may still be a deep trap. There two charges are given where a level lies within 0.1 eV, and a neutral defect's spread carrier counts as given up. The screening length is 2π times the in-plane polarisability. One-electron levels are Kohn–Sham eigenvalues above that method's valence band, aligned by the far atoms with no charge correction. They're among the ten bands on either side of the last filled one, less those that spread over the cell. Without spin or spin–orbit coupling each holds two electrons. HSE06's solid reservoirs have r²SCAN+rVV10's cells, which are scaled to its own minimum unless they hold layers, chains or molecules. In a limit that is rich in one of the host's elements, the monolayer sets the other's, and no further compound is considered. A method in which the monolayer is unstable against its elements has no such limits. Heights count from the bent sheet, and nearest atoms are in Å from the defect's middle, with z along the normal. Moments are Hirshfeld's. A small v is a vacancy.", "notes": ["In HSE06 and r²SCAN+rVV10 neutral Ta_Mo–H_ad is metastable, since the same atoms are lower as another defect, which is described at the end. No barrier between them was calculated, and no other neutral value is of that form.", "At the charge +2, HSE06 didn't hold a further hole at the defect.", "In HSE06 the level to the charge -2 lies well inside the conduction band, and isn't listed.", "In HSE06 the charge -1 is stable over less than 0.15 eV, which is within the method's error."], "host_values": {"lattice_constants_Å": {"HSE06": [3.281], "r²SCAN+rVV10": [3.304], "rev-vdW-DF2": [3.304]}, "bonds_in_HSE06_Å": {"Mo–Se": [2.51]}, "band_gap_eV": {"HSE06": 1.98, "screened hybrid": 2.44, "r²SCAN+rVV10": 1.57, "rev-vdW-DF2": 1.49, "r²SCAN+rVV10 with spin–orbit coupling": 1.46, "G₀W₀ from r²SCAN, on HSE06's structure": 2.18}, "valence_band_from_the_vacuum_eV": {"HSE06": -5.72, "screened hybrid": -5.99, "r²SCAN+rVV10": -5.58, "rev-vdW-DF2": -5.53, "r²SCAN+rVV10 with spin–orbit coupling": -5.48}, "static_screening_length_in_r²SCAN+rVV10_Å": 49.5, "carriers_trapped_by_the_perfect_sheet": {"about": "In the same cells and methods, the sheet with no defect was searched for a pair of holes or of electrons that traps itself, from joined atoms and broken bonds, and in HSE06 for a single carrier, from a few distortions. A positive depth means that they are lower trapped than in the band, and a negative one that the state is metastable. No barrier to trapping was calculated, and none of this was checked against a measurement.", "states": [{"carriers": "an electron", "structure_in_HSE06": "No bond is made or broken. The largest moment is 0.53 μB, on Mo.", "transition": "(0/-1)", "below_the_conduction_band_eV": {"HSE06": -0.29, "screened hybrid": -0.07}}]}, "formation_energy_eV_per_formula_unit": {"HSE06": -2.31, "r²SCAN+rVV10": -2.05, "rev-vdW-DF2": -1.85}}, "formation_energy_when_neutral_eV": {"caution": "Some of these results are doubtful; see the notes after them.", "from bcc Ta, H₂ gas and bcc Mo": {"HSE06": 0.1, "r²SCAN+rVV10": 0.19, "rev-vdW-DF2": 0.32}, "on the two limits": "They are lower bounds, since a guest's own compounds with the host's elements may form first, which can raise them by several eV.", "Mo-rich, with Ta from bcc Ta and H from H₂ gas": {"HSE06": 0.1, "r²SCAN+rVV10": 0.19, "rev-vdW-DF2": 0.32}, "Se-rich, with Ta from bcc Ta and H from H₂ gas": {"HSE06": -2.21, "r²SCAN+rVV10": -1.85, "rev-vdW-DF2": -1.53}, "notes_on_the_results": {"caution": ["At the charge 0 the same atoms were 0.8 eV lower as another defect, in HSE06, which isn't counted."]}}, "energy_to_part_it_into_its_two_neutral_defects_eV": {"HSE06": 1.31, "r²SCAN+rVV10": 1.24, "rev-vdW-DF2": 1.25}, "charge_with_the_Fermi_level_at_mid_gap": {"HSE06": "0", "screened hybrid": "0", "r²SCAN+rVV10": "0", "rev-vdW-DF2": "0"}, "charges_stable_within_the_gap": {"HSE06": [0, -1], "screened hybrid": [0, -1]}, "charge_transition_levels": [{"transition": "(+1/0)", "caution": "Some of these results are doubtful; see the notes after them.", "from_the_vacuum_eV": {"HSE06": -6.03, "screened hybrid": -6.02}, "above_the_valence_band_eV": {"HSE06": -0.3, "screened hybrid": -0.04}, "below_the_conduction_band_eV": {"HSE06": 2.28, "screened hybrid": 2.47}, "notes_on_the_results": {"caution": ["At the charge +1 the carrier is lower when spread over the cell in HSE06, where a higher state that holds it is counted. At the charge +1 the same atoms were 0.9 eV lower as another defect, in r²SCAN+rVV10's rough search, which isn't counted. At the charge 0 the same atoms were 0.8 eV lower as another defect, in HSE06, which isn't counted."]}}, {"transition": "(0/-1)", "caution": "Some of these results are doubtful; see the notes after them.", "from_the_vacuum_eV": {"HSE06": -3.87, "screened hybrid": -3.9, "r²SCAN+rVV10": -3.91, "rev-vdW-DF2": -3.88, "r²SCAN+rVV10 with spin–orbit coupling": -3.91}, "above_the_valence_band_eV": {"HSE06": 1.86, "screened hybrid": 2.09, "r²SCAN+rVV10": 1.67, "rev-vdW-DF2": 1.66, "r²SCAN+rVV10 with spin–orbit coupling": 1.57}, "below_the_conduction_band_eV": {"HSE06": 0.12, "screened hybrid": 0.35, "r²SCAN+rVV10": -0.1, "rev-vdW-DF2": -0.17, "r²SCAN+rVV10 with spin–orbit coupling": -0.11}, "notes_on_the_results": {"caution": ["At the charge 0 the same atoms were 0.8 eV lower as another defect, in HSE06, which isn't counted. At the charge -1 the same atoms were 0.7 eV lower as another defect, in r²SCAN+rVV10's rough search, which isn't counted."]}}], "agreement_of_the_methods": "HSE06, r²SCAN+rVV10 and rev-vdW-DF2 agree on the sign of the formation energy from the elements, and span 0.22 eV, or 69% of the largest. HSE06, screened hybrid, r²SCAN+rVV10 and rev-vdW-DF2 agree on its charge at mid-gap. From the vacuum, the 2 functionals' (+1/0) levels span 0.01 eV, or 1% of HSE06's gap. From the vacuum, the 4 functionals' (0/-1) levels span 0.04 eV, or 2% of HSE06's gap.", "states": [{"charge": 1, "method": "HSE06", "net_spin_μB": 1, "structure": "One Ta lies on a site of Mo, with 6 Se at 2.53, 2.55 (×2) and 2.57 (×3) Å and 6 Mo at 3.26, 3.29, 3.31 (×2) and 3.38 (×2) Å. One H lies 0.16 Å beyond the sheet's outer plane of atoms, bridging two atoms, with 1 Se at 1.68 Å and 1 Mo at 1.81 Å. The Ta and the H are 3.52 Å apart.", "largest_moments_μB": ["Mo 0.32", "Mo 0.29", "Ta 0.11"], "Bader_charges_e": ["Ta +1.67", "H -0.05"], "one_electron_levels_in_the_gap_eV": {"HSE06": ["1.82: up, empty, 77% on Mo, 22% on Se", "0.41: down, empty, 60% on Mo, 29% on Se, 11% on Ta"]}, "charge_correction_eV": 0.71, "nearest_atoms": ["Ta 1.50 0.14 0.04", "H -1.50 -0.14 1.86", "Se 0.00 -0.90 1.82", "Mo -1.77 0.15 0.10", "Se -3.49 -0.83 1.70", "Se -1.77 2.13 1.69", "Se 3.20 -0.81 -1.63", "Se 1.52 2.09 -1.63", "Se -0.16 -0.82 -1.61", "Se 1.54 2.12 1.69", "Se 3.24 -0.81 1.68", "Mo -0.12 -2.72 0.06", "Mo 3.17 -2.72 0.02", "Mo -0.13 3.03 0.03", "Mo 4.88 0.13 0.01", "Mo 3.18 3.08 0.01", "Se -1.77 -3.67 1.69", "Mo -3.41 -2.70 0.04"]}, {"charge": 0, "method": "HSE06", "net_spin_μB": 0, "structure": "One Ta lies on a site of Mo, with 1 H at 1.91 Å, 6 Se at 2.56 (×3), 2.59 (×2) and 2.71 Å and 6 Mo at 3.31 Å. One H lies 1.87 Å along the normal and 0.45 Å sideways from a site of Mo, with 1 Se at 1.65 Å and 1 Ta at 1.91 Å. The Ta and the H are 1.92 Å apart.", "Bader_charges_e": ["Ta +1.61", "H -0.08"], "one_electron_levels_in_the_gap_eV": {"HSE06": [], "r²SCAN+rVV10 with spin–orbit coupling": []}, "nearest_atoms": ["Ta -0.19 0.11 0.04", "H 0.19 -0.11 1.91", "Se 1.61 -0.94 1.78", "Se -0.20 2.10 1.70", "Se -1.92 -0.88 1.70", "Se 1.48 -0.86 -1.61", "Se -0.19 2.03 -1.63", "Se -1.86 -0.86 -1.63", "Mo -1.85 2.97 0.02", "Mo 1.45 -2.76 0.05", "Mo 3.12 0.12 0.05", "Mo -3.50 0.11 0.02", "Mo 1.46 2.97 0.03", "Mo -1.85 -2.76 0.03", "Se 3.10 2.03 1.68", "Se -0.21 -3.71 1.68"], "next_states_found": [{"higher_by_eV": {"HSE06": 0.11}, "net_spin_μB": 0, "structure": "One Ta lies 0.10 Å sideways from a site of Mo, with 6 Se at 2.54 (×5) and 2.57 Å and 6 Mo at 3.23 (×2), 3.31 (×2) and 3.45 (×2) Å. One H lies 1.34 Å beyond the sheet's outer plane of atoms, in line with a site of Se along the normal, with 1 Se at 1.47 Å. The Ta and the H are 3.70 Å apart."}, {"higher_by_eV": {"HSE06": 0.15}, "net_spin_μB": 0, "structure": "One Ta lies on a site of Mo, with 6 Se at 2.56 Å and 6 Mo at 3.29 (×2), 3.31 (×3) and 3.34 Å. One H lies 0.16 Å beyond the sheet's outer plane of atoms, bridging two atoms, with 1 Se at 1.67 Å and 1 Mo at 1.81 Å. The Ta and the H are 3.54 Å apart."}]}, {"charge": -1, "method": "HSE06", "net_spin_μB": 1, "structure": "One Ta lies on a site of Mo, with 6 Se at 2.56 Å and 6 Mo at 3.31 Å. One H lies 1.14 Å beyond the sheet's outer plane of atoms, leaning from its nearest atom, with 1 Se at 1.52 Å. The Ta and the H are 3.77 Å apart.", "largest_moments_μB": ["Mo 0.78", "H 0.08", "Se 0.08", "Mo -0.05", "Mo -0.05"], "Bader_charges_e": ["Ta +1.66", "H -0.08"], "one_electron_levels_in_the_gap_eV": {"HSE06": ["0.35: up, filled, 57% on Mo, 34% on Se, 8% on H", "1.81: down, empty, 57% on Mo, 33% on Se, 9% on H"], "r²SCAN+rVV10 with spin–orbit coupling": ["0.41: filled", "1.31: empty"]}, "charge_correction_eV": 0.7, "nearest_atoms": ["Ta 0.00 1.26 0.03", "H 0.00 -1.26 2.83", "Se 0.00 -2.43 1.86", "Se 1.67 0.27 -1.62", "Se -1.67 0.27 -1.62", "Se 0.00 3.18 -1.65", "Se 0.00 3.20 1.69", "Se 1.69 0.32 1.70", "Se -1.69 0.32 1.70", "Mo -1.65 -1.60 0.08", "Mo 1.65 -1.60 0.08", "Mo -1.65 4.12 0.01", "Mo 1.65 4.12 0.01", "Mo 3.31 1.26 0.02", "Mo -3.31 1.26 0.02", "Se -3.31 -2.56 1.69", "Se 3.31 -2.56 1.69"], "next_states_found": [{"higher_by_eV": {"HSE06": 0.01}, "net_spin_μB": 1, "structure": "One Ta lies on a site of Mo, with 6 Se at 2.55 (×5) and 2.63 Å and 6 Mo at 3.31 (×5) and 3.37 Å. One H lies 1.17 Å beyond the sheet's outer plane of atoms, leaning from its nearest atom, with 1 Se at 1.52 Å. The Ta and the H are 3.29 Å apart."}, {"higher_by_eV": {"HSE06": 0.2}, "net_spin_μB": 1, "structure": "One Ta lies 0.09 Å sideways from a site of Mo, with 6 Se at 2.54 (×5) and 2.57 Å and 6 Mo at 3.24 (×2), 3.32 (×2) and 3.48 (×2) Å. One H lies 1.29 Å beyond the sheet's outer plane of atoms, in line with a site of Se along the normal, with 1 Se at 1.47 Å. The Ta and the H are 3.62 Å apart."}]}], "lowest_neutral_shapes_of_the_search": [{"method": "r²SCAN+rVV10, roughly, in the small cell", "above_the_lowest_eV": 0.0, "net_spin_μB": 0, "structure": "One Ta lies on a site of Mo, with 1 H at 1.89 Å, 6 Se at 2.55 (×2), 2.57, 2.60 (×2) and 2.71 Å and 6 Mo at 3.32 Å. One H lies 1.85 Å along the normal and 0.40 Å sideways from a site of Mo, with 1 Se at 1.69 Å and 1 Ta at 1.89 Å. The Ta and the H are 1.89 Å apart."}, {"method": "r²SCAN+rVV10, roughly, in the small cell", "above_the_lowest_eV": 0.11, "net_spin_μB": 0, "structure": "One Ta lies 0.10 Å sideways from a site of Mo, with 6 Se at 2.54 (×3), 2.56 (×2) and 2.58 Å and 6 Mo at 3.25 (×2), 3.32 (×2) and 3.46 (×2) Å. One H lies 1.35 Å beyond the sheet's outer plane of atoms, in line with a site of Se along the normal, with 1 Se at 1.48 Å. The Ta and the H are 3.70 Å apart."}, {"method": "r²SCAN+rVV10, roughly, in the small cell", "above_the_lowest_eV": 0.14, "net_spin_μB": 0, "structure": "One Ta lies on a site of Mo, with 6 Se at 2.56 Å and 6 Mo at 3.31 (×3), 3.33 (×2) and 3.35 Å. One H lies 0.15 Å beyond the sheet's outer plane of atoms, bridging two atoms, with 1 Se at 1.68 Å and 1 Mo at 1.81 Å. The Ta and the H are 3.58 Å apart."}], "the_same_neutral_atoms_as_another_defect": {"lower_by_eV": {"HSE06": 0.81, "r²SCAN+rVV10": 0.85}, "method": "HSE06", "net_spin_μB": 0, "structure": "One Ta lies on a site of Mo, with 1 H at 1.99 Å, 6 Se at 2.55 (×2) and 2.58 (×4) Å and 6 Mo at 3.29 (×2) and 3.31 (×4) Å. One H lies in the sheet's middle plane, in a hollow, with 2 Mo at 1.88 Å and 1 Ta at 1.99 Å. The Ta and the H are 1.99 Å apart."}, "run_times": ["r²SCAN+rVV10 single point in our DFT code (48 atoms): 16 s on 4 vCPUs (AMD EPYC).", "r²SCAN+rVV10 rough relaxations of the search, up to eight in turn, in our DFT code, 20 runs (49 atoms): 163 to 3,341 s each on 4 vCPUs (AMD EPYC, Intel Xeon).", "relaxations with a learned potential, and not DFT (49 atoms): 9 s on one shared H100.", "relaxations with the learned potential PET-MAD, and not DFT (49 atoms): 72 s on 16 vCPUs (Intel Xeon).", "r²SCAN+rVV10 single point in our DFT code, 5 runs (108 to 109 atoms): 47 to 105 s each on 16 vCPUs (AMD EPYC, Intel Xeon).", "r²SCAN+rVV10 relaxation in our DFT code, 19 runs (109 atoms): 151 to 2,356 s each on 16 vCPUs (AMD EPYC, AMD EPYC 9755, Intel Xeon).", "HSE06 single point in our DFT code (108 atoms): 20 s on one H200.", "HSE06 relaxation in our DFT code, 10 runs (109 atoms): 172 to 2,121 s each on 16 vCPUs (AMD EPYC, AMD EPYC 9755, Intel Xeon).", "r²SCAN+rVV10 search for a lower electronic state in our DFT code, 5 runs (109 atoms): 320 to 2,205 s each on 16 vCPUs (AMD EPYC, Intel Xeon).", "HSE06 search for a lower electronic state in our DFT code, 6 runs (109 atoms): 59 to 128 s each on one H100.", "HSE06 relaxation in our DFT code, 5 runs (109 atoms): 16 to 29 s each on one H100.", "screened hybrid single point in our DFT code (108 atoms): 43 s on one H200.", "screened hybrid single point with a search for a lower electronic state in our DFT code, 4 runs (109 atoms): 67 to 155 s each on one H100.", "rev-vdW-DF2 single point in our DFT code (108 atoms): 37 s on 16 vCPUs (AMD EPYC).", "rev-vdW-DF2 relaxation with a search for a lower electronic state in our DFT code, 4 runs (109 atoms): 206 to 355 s each on 16 vCPUs (AMD EPYC, Intel Xeon).", "r²SCAN+rVV10 spin–orbit single point in our DFT code (108 atoms): 20 s on one H200.", "r²SCAN+rVV10 spin–orbit single point with a search for a lower electronic state in our DFT code, 3 runs (109 atoms): 24 to 54 s each on one H100."]}